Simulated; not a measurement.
{"material": "amorphous SiO₂/largely crystalline HfO₂ with an oxide layer of Bi", "family": "dipole layers between amorphous silica and largely crystalline hafnia", "design": {"dopant": "Bi", "codopant": null, "share": 50}, "added_cations_1e14_per_cm2": {"Bi": 7.26}, "method": "Learned potentials made this structure. NEP89 quenched the two films, and PET-MAD relaxed them, and then, with every mass set to 25 u, melted the middle of the stack at 5000 K, held it at 3200 K for 4.5 ps, cooled it to 1400 K in 9 ps and then to 100 K, and relaxed it. r²SCAN at 500 eV (PAW, Γ point, dipole correction) then relaxed it for up to 12 steps, towards 0.12 eV/Å. Atoms tagged 0 stayed where the potentials put them, and those tagged 2 moved as one body. The undoped stacks' and crystalline oxides' values were calculated beforehand in the DFT code, with the same PAW files. A threshold shift is the vacuum step of a blank, which is the same stack with a layer of HfO₂, less this stack's.", "check_against_measurements": "This method missed its check: for six elements, differences between mean shifts were 0.32 V off, where 0.25 was allowed and predicting no change gives 0.44. That supports a large change's direction, and not its size. The other quantities are unchecked. No measured shift was compared for Bi.", "limits": "There is no silicon channel, gate metal or fixed charge, and the layer was put at the interface by hand. The potentials have no explicit long-range electrostatics. PET-MAD's energies favour large dipoles more than r²SCAN's do, so it probably exaggerates differences between layers. The slab's free faces can set its gap. The melt's height is fixed by an assumed volume for each oxide, which the added thickness mostly repeats.", "note": "This is one small glass. Its step scatters from glass to glass by 0.6 to 1.2 V, depending on the layer, so only the mean of many is a prediction. A state's shares are as the DFT code divides it among the atoms, and another division would give other shares.", "zero_of_the_shifts": "The blank only adds HfO₂ to HfO₂, which should shift nothing, yet its vacuum step lies 0.26 ± 0.05 V from that of the stack with no layer, for an unknown cause. So the zero of these shifts is unsure by about that much, and those from the blank were mostly more negative than the measured ones.", "threshold_shift_of_all_cells_V": {"mean": -0.673, "standard_error": 0.064, "cells": 128, "mean_from_the_stack_with_no_layer": -0.408}, "r2SCAN": {"vacuum_step_hafnia_less_silica_eV": -0.879, "slab_gap_eV": 3.196, "highest_filled_state_shares": {"O": 0.83, "Si": 0.04, "Hf": 0.0, "Bi": 0.13}, "lowest_empty_state_shares": {"O": 0.42, "Si": 0.0, "Hf": 0.03, "Bi": 0.55}, "threshold_shift_V": -0.005, "largest_force_left_eV_per_angstrom": 0.097, "dopants": {"Bi": {"effective_coordination_number": 3.62, "oxygen_bond_angstrom": 2.202, "share_of_its_oxygens_on_Si": 0.3, "share_of_its_oxygens_on_Hf": 0.55}}, "Si_O_Si_bridges": 45, "oxygens_on_one_Si": 6, "O_O_bonds": 0}, "structure_from_the_learned_potentials": {"cell_angstrom": [10.5, 10.5, 30.0], "elements": "O Si O O O O Si O O O Si O O Si O O Si Si Si O O Si O O O Si Si O Si O O O Si O O Si Si O O Si O Si O Si O O O O Si Si O O Si O O Si O O Si O O O O O O O Si O O O Si O O O Hf O O O O O Hf O O Hf O O Hf O O O Hf O O O Hf O O O Hf O Hf O O O O O O O O O O O Hf O O Hf Hf Hf O O Hf O O Hf Hf Hf Hf Hf Hf Hf O O O Hf Hf Hf O O O O O O Hf O Bi O Bi O Bi O Bi Bi O O Bi Bi O O O O O Bi O O", "tags": "01001000101100110111010010110011010010011000100000010010000101110110111111221222111211221221211221211122211212222211212222212122211111112111121211111111111111111111", "positions_angstrom": [[7.891, 5.193, 6.544], [9.297, 2.038, 10.717], [6.822, 0.282, 8.274], [1.609, 0.13, 8.225], [1.967, 1.648, 10.429], [0.536, 1.276, 6.103], [8.693, 3.921, 7.209], [8.406, 7.182, 8.246], [1.354, 9.955, 11.512], [0.491, 7.145, 8.138], [8.65, 4.813, 10.267], [7.834, 1.76, 10.09], [2.058, 3.404, 5.595], [9.74, 7.282, 9.184], [9.574, 6.146, 10.344], [7.29, 8.837, 9.899], [4.563, 2.6, 8.483], [1.251, 8.455, 10.875], [3.232, 5.173, 12.006], [7.146, 5.261, 10.661], [5.439, 8.671, 7.978], [0.496, 0.264, 12.624], [3.94, 5.146, 5.456], [1.858, 6.798, 5.865], [2.765, 5.718, 10.526], [4.308, 0.776, 6.154], [5.855, 6.163, 11.07], [10.32, 9.705, 13.686], [6.03, 9.64, 9.128], [7.02, 7.79, 6.072], [3.4, 2.55, 14.894], [3.814, 1.451, 12.367], [7.302, 1.797, 8.54], [10.295, 8.555, 10.04], [4.41, 7.724, 5.71], [0.564, 7.515, 6.542], [6.629, 9.022, 11.397], [9.622, 7.086, 5.914], [4.414, 2.258, 5.406], [3.17, 2.362, 11.201], [9.846, 1.208, 11.986], [1.221, 1.483, 9.027], [6.127, 2.892, 8.581], [3.434, 6.524, 6.192], [4.994, 6.733, 9.824], [3.928, 3.719, 7.528], [5.436, 10.142, 5.797], [4.317, 1.161, 7.746], [8.194, 6.815, 6.665], [3.628, 3.622, 5.94], [8.135, 2.38, 7.256], [2.93, 5.715, 13.519], [0.884, 2.815, 6.524], [3.536, 6.479, 7.802], [10.171, 1.595, 9.42], [1.424, 10.497, 6.603], [8.848, 4.271, 8.769], [2.868, 0.084, 5.866], [5.616, 8.594, 6.361], [9.266, 3.618, 11.182], [0.703, 9.109, 6.284], [6.264, 7.48, 11.923], [2.644, 3.663, 11.991], [5.321, 9.87, 10.602], [10.112, 3.799, 6.435], [4.17, 2.739, 10.021], [3.411, 6.776, 9.432], [1.507, 2.741, 8.04], [0.93, 7.481, 12.119], [3.688, 0.044, 14.645], [3.123, 1.346, 13.836], [2.529, 8.108, 9.879], [3.088, 8.668, 20.718], [6.554, 8.687, 20.746], [10.092, 0.626, 23.065], [8.344, 10.009, 22.778], [10.014, 0.911, 20.908], [6.592, 9.687, 24.59], [8.343, 7.286, 22.586], [8.34, 2.036, 22.579], [10.15, 4.959, 19.161], [9.52, 6.881, 14.663], [4.776, 1.014, 18.935], [4.841, 8.54, 24.167], [10.08, 6.152, 20.856], [1.32, 3.753, 18.848], [1.341, 8.542, 24.171], [1.341, 4.763, 22.78], [4.822, 3.767, 18.842], [4.841, 10.01, 22.775], [8.341, 3.287, 24.164], [8.379, 3.852, 18.944], [8.342, 4.761, 22.778], [1.423, 6.25, 18.942], [8.32, 7.643, 20.505], [3.093, 1.995, 24.534], [3.096, 7.246, 24.543], [6.774, 5.128, 17.038], [6.592, 5.875, 23.069], [3.106, 0.93, 20.942], [10.154, 10.137, 19.276], [3.021, 10.341, 17.186], [4.839, 4.762, 22.779], [6.588, 7.247, 24.538], [6.591, 1.995, 24.532], [4.841, 9.002, 18.933], [3.082, 3.448, 20.645], [4.838, 7.287, 22.583], [3.122, 6.11, 20.893], [4.839, 2.036, 22.578], [10.088, 1.994, 24.537], [1.341, 10.011, 22.778], [3.091, 0.626, 23.063], [1.338, 7.289, 22.588], [8.46, 1.157, 18.817], [8.368, 2.417, 20.466], [8.343, 8.539, 24.169], [3.058, 4.893, 19.164], [3.09, 9.688, 24.591], [1.338, 2.038, 22.581], [4.84, 3.287, 24.164], [10.093, 9.686, 24.594], [10.089, 7.244, 24.547], [1.355, 7.549, 20.462], [10.091, 5.877, 23.072], [1.325, 2.362, 20.461], [1.34, 3.289, 24.166], [6.593, 0.624, 23.063], [3.09, 5.877, 23.071], [6.525, 10.143, 19.24], [8.289, 6.401, 18.912], [6.58, 3.432, 20.639], [6.635, 0.91, 20.844], [6.559, 4.899, 19.104], [4.839, 7.549, 20.492], [4.834, 2.365, 20.441], [6.591, 4.435, 24.592], [6.552, 6.141, 20.849], [10.115, 8.677, 20.728], [10.116, 3.47, 20.699], [4.755, 6.319, 18.854], [10.091, 4.434, 24.594], [3.034, 10.195, 19.31], [3.089, 4.435, 24.594], [8.387, 1.106, 16.723], [7.567, 9.611, 12.524], [1.238, 9.822, 15.785], [3.134, 5.359, 16.764], [0.763, 5.88, 15.384], [6.682, 10.5, 17.096], [4.443, 5.056, 15.019], [3.727, 7.486, 17.051], [9.913, 5.515, 17.046], [9.948, 10.221, 17.064], [8.097, 6.692, 16.747], [9.335, 7.945, 12.79], [1.499, 1.152, 13.57], [4.978, 7.042, 15.468], [1.343, 8.975, 18.909], [4.89, 5.2, 11.968], [1.578, 7.746, 15.994], [4.504, 1.098, 16.398], [1.318, 0.966, 19.046], [8.314, 9.115, 19.018]]}, "structure_after_r2SCAN": {"cell_angstrom": [10.5, 10.5, 30.0], "elements": "O Si O O O O Si O O O Si O O Si O O Si Si Si O O Si O O O Si Si O Si O O O Si O O Si Si O O Si O Si O Si O O O O Si Si O O Si O O Si O O Si O O O O O O O Si O O O Si O O O Hf O O O O O Hf O O Hf O O Hf O O O Hf O O O Hf O O O Hf O Hf O O O O O O O O O O O Hf O O Hf Hf Hf O O Hf O O Hf Hf Hf Hf Hf Hf Hf O O O Hf Hf Hf O O O O O O Hf O Bi O Bi O Bi O Bi Bi O O Bi Bi O O O O O Bi O O", "tags": "01001000101100110111010010110011010010011000100000010010000101110110111111221222111211221221211221211122211212222211212222212122211111112111121211111111111111111111", "positions_angstrom": [[7.891, 5.193, 6.544], [9.294, 2.026, 10.689], [6.822, 0.282, 8.274], [1.609, 0.13, 8.225], [1.93, 1.652, 10.436], [0.536, 1.276, 6.103], [8.693, 3.921, 7.209], [8.406, 7.182, 8.246], [1.354, 9.933, 11.466], [0.491, 7.145, 8.138], [8.668, 4.805, 10.266], [7.823, 1.773, 10.085], [2.058, 3.404, 5.595], [9.74, 7.282, 9.184], [9.589, 6.138, 10.335], [7.283, 8.849, 9.918], [4.563, 2.6, 8.483], [1.253, 8.427, 10.854], [3.243, 5.14, 11.977], [7.172, 5.245, 10.684], [5.439, 8.671, 7.978], [0.461, 0.226, 12.558], [3.94, 5.146, 5.456], [1.858, 6.798, 5.865], [2.777, 5.675, 10.494], [4.308, 0.776, 6.154], [5.86, 6.134, 11.058], [10.263, 9.661, 13.587], [6.03, 9.64, 9.128], [7.02, 7.79, 6.072], [3.368, 2.45, 14.794], [3.8, 1.375, 12.3], [7.302, 1.797, 8.54], [10.288, 8.561, 10.022], [4.41, 7.724, 5.71], [0.564, 7.515, 6.542], [6.564, 9.019, 11.401], [9.622, 7.086, 5.914], [4.414, 2.258, 5.406], [3.161, 2.332, 11.184], [9.8, 1.169, 11.948], [1.221, 1.483, 9.027], [6.127, 2.892, 8.581], [3.434, 6.524, 6.192], [5.008, 6.689, 9.801], [3.928, 3.719, 7.528], [5.436, 10.142, 5.797], [4.317, 1.161, 7.746], [8.194, 6.815, 6.665], [3.628, 3.622, 5.94], [8.135, 2.38, 7.256], [2.942, 5.688, 13.471], [0.884, 2.815, 6.524], [3.536, 6.479, 7.802], [10.158, 1.584, 9.389], [1.424, 10.497, 6.603], [8.848, 4.271, 8.769], [2.868, 0.084, 5.866], [5.616, 8.594, 6.361], [9.298, 3.603, 11.165], [0.703, 9.109, 6.284], [6.241, 7.459, 11.904], [2.66, 3.632, 11.974], [5.276, 9.841, 10.579], [10.112, 3.799, 6.435], [4.158, 2.716, 10.01], [3.421, 6.749, 9.426], [1.507, 2.741, 8.04], [0.9, 7.453, 12.08], [3.604, -0.086, 14.506], [3.078, 1.25, 13.75], [2.54, 8.078, 9.875], [2.903, 8.545, 20.447], [6.382, 8.561, 20.486], [9.905, 0.52, 22.772], [8.157, 9.903, 22.486], [9.825, 0.8, 20.615], [6.405, 9.581, 24.297], [8.156, 7.18, 22.293], [8.152, 1.93, 22.286], [9.963, 4.821, 18.858], [9.409, 6.737, 14.422], [4.631, 0.877, 18.687], [4.654, 8.434, 23.874], [9.878, 6.035, 20.549], [1.133, 3.621, 18.54], [1.154, 8.436, 23.878], [1.153, 4.657, 22.488], [4.643, 3.626, 18.542], [4.654, 9.904, 22.483], [8.154, 3.181, 23.872], [8.192, 3.7, 18.642], [8.155, 4.655, 22.486], [1.229, 6.123, 18.646], [8.145, 7.498, 20.211], [2.905, 1.888, 24.242], [2.909, 7.14, 24.25], [6.583, 4.927, 16.729], [6.404, 5.769, 22.777], [2.926, 0.832, 20.656], [9.968, 10.004, 19.006], [2.935, 10.217, 16.987], [4.652, 4.656, 22.487], [6.401, 7.141, 24.245], [6.403, 1.889, 24.24], [4.675, 8.863, 18.668], [2.895, 3.338, 20.34], [4.65, 7.181, 22.29], [2.941, 5.996, 20.589], [4.652, 1.93, 22.286], [9.901, 1.887, 24.245], [1.154, 9.905, 22.485], [2.904, 0.52, 22.771], [1.151, 7.183, 22.296], [8.241, 1.002, 18.537], [8.184, 2.29, 20.178], [8.156, 8.433, 23.876], [2.87, 4.766, 18.852], [2.903, 9.582, 24.298], [1.151, 1.932, 22.288], [4.653, 3.181, 23.872], [9.906, 9.58, 24.301], [9.902, 7.138, 24.254], [1.17, 7.42, 20.167], [9.904, 5.771, 22.78], [1.141, 2.249, 20.164], [1.152, 3.183, 23.874], [6.406, 0.518, 22.77], [2.903, 5.771, 22.779], [6.369, 10.0, 19.001], [8.078, 6.255, 18.597], [6.398, 3.32, 20.355], [6.465, 0.797, 20.576], [6.383, 4.754, 18.82], [4.662, 7.421, 20.212], [4.649, 2.259, 20.166], [6.403, 4.329, 24.3], [6.373, 6.018, 20.555], [9.937, 8.554, 20.448], [9.93, 3.356, 20.398], [4.591, 6.196, 18.561], [9.903, 4.328, 24.302], [2.852, 10.065, 19.067], [2.902, 4.329, 24.302], [8.208, 0.92, 16.434], [7.463, 9.624, 12.543], [1.153, 9.704, 15.639], [2.999, 5.245, 16.549], [0.67, 5.747, 15.152], [6.507, 10.301, 16.828], [4.446, 4.89, 14.949], [3.634, 7.394, 16.807], [9.737, 5.362, 16.756], [9.769, 10.071, 16.809], [7.9, 6.519, 16.425], [9.271, 7.932, 12.664], [1.448, 1.127, 13.488], [5.001, 6.891, 15.353], [1.163, 8.85, 18.617], [4.902, 5.151, 11.931], [1.455, 7.619, 15.722], [4.466, 0.97, 16.273], [1.135, 0.837, 18.763], [8.139, 8.956, 18.74]]}, "run_times": ["melt and quench of 2 cells with the learned potential PET-MAD, 64 runs (164 atoms): 2,056 to 6,137 s each on 4 vCPUs (AMD EPYC, Intel Xeon).", "r²SCAN relaxation, 128 runs (164 atoms): 102 to 1,683 s each on 16 vCPUs (AMD EPYC, Intel Xeon).", "HSE06 single point, 4 runs (164 atoms): 392 to 1,036 s each on 16 vCPUs (AMD EPYC, Intel Xeon)."]}